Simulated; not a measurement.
{"formula": "Al2BiSb", "space_group": "I-42d", "property": "dielectric response", "method": {"name": "r²SCAN perturbation theory for the field, and r²SCAN+rVV10 finite displacements for the vibrations, at 0 K", "program": "dft", "known_error": "In our tests against measurements, in r²SCAN, electronic permittivities of main-group and closed-shell compounds were typically 4% too high (65 crystals), and static ones under 20 were 4% off (85, mostly measured at room temperature)."}, "notes": ["In our tests on crystals that have gaps under 1.5 eV and no Pb or Bi, the electronic permittivity was up to 40% off.", "The indices and the reflectance, at normal incidence, hold well below the gap and above the vibrations, and the polarisability is by Clausius and Mossotti's relation. A single permittivity is a mean over directions, and the single index and the reflectance follow from the mean electronic permittivity. The principal indices are listed lowest first, and the birefringence is their spread.", "Tensors have x along a and y in the plane of a and b, and a Born tensor is that of the atom at its site's listed position, with a row for each direction of the field.", "The listed frequencies are harmonic, at Γ and transverse, with each degenerate set given once. Stability away from Γ wasn't calculated.", "The static permittivity is for a cell that keeps its shape, so it leaves out any part from a piezoelectric strain.", "The remaining notes are on the crystal's structure and ground state.", "The ground state's two gaps alone don't show whether spin–orbit coupling has inverted the bands.", "Without spin–orbit coupling, the gap in r²SCAN+rVV10 of a compound of Pb, Bi or Po can be far wider than the real one, as it is in PbTe and Bi₂Te₃.", "With spin–orbit coupling a gap in r²SCAN+rVV10 is usually too narrow, unless the bands are inverted, so it needn't be nearer the real one than the gap without."], "caution": "Some of these results are doubtful; see the notes after them.", "values": {"static_permittivity": 13.4, "electronic_permittivity": 12.0, "ionic_permittivity": 1.37, "refractive_index": 3.47, "principal_refractive_indices": [3.465, 3.465, 3.465], "birefringence": 0.001, "reflectance_below_the_gap": 0.305, "electronic_polarisability_Å3_per_formula_unit": 22.9, "static_permittivity_tensor": [[13.4, 0, 0], [0, 13.4, 0], [0, 0, 13.4]], "electronic_permittivity_tensor": [[12.0, 0, 0], [0, 12.0, 0], [0, 0, 12.0]], "born_charges_e": [{"site": "Al", "mean": 1.82, "tensor": [[1.82, 0, 0], [0, 1.82, 0.08], [0, 0.15, 1.81]]}, {"site": "Bi", "mean": -1.52, "tensor": [[-1.53, -0.05, 0], [0.05, -1.53, 0], [0, 0, -1.5]]}, {"site": "Sb", "mean": -2.12, "tensor": [[-2.11, 0.04, 0], [-0.04, -2.11, 0], [0, 0, -2.13]]}], "infrared_active_frequencies_cm-1": [52, 78, 80, 121, 267, 283, 285, 306, 309], "permittivity_that_each_adds": [0.0, 0.04, 0.04, 0.0, 0.04, 0.13, 0.08, 0.74, 0.3], "other_optical_frequencies_cm-1": [74, 137, 289, 289, 290, 335], "highest_polar_longitudinal_frequency_cm-1": 322}, "structure": {"cell": {"a": 6.247, "c": 12.489}, "sites": [["Al", "8d", 0.2591, 0.25, 0.125], ["Bi", "4a", 0, 0, 0], ["Sb", "4b", 0, 0, 0.5]], "relaxed_in": "r²SCAN+rVV10", "starting_structure": "a calculated one from the Alexandria database"}, "ground_state": {"method": "r²SCAN+rVV10", "program": "dft", "energy_above_hull_meV_per_atom": 14, "magnetic_order": "none"}, "notes_on_the_results": {"notes": ["The least direct gap is only 1.10 eV in r²SCAN, whose gaps are usually too narrow, and spin–orbit coupling is left out, so the electronic permittivity and the figures that follow from it may be far off.", "Of the 1.37 that the ions add to the mean permittivity, 0.74 comes from the vibration at 306 cm⁻¹ (kinetic energy 83% Al and 14% Sb), 0.30 from that at 309 cm⁻¹ (83% Al and 16% Sb) and 0.13 from that at 283 cm⁻¹ (91% Al). The polar vibrations' mean frequency, weighted by what each adds and taken over inverse squares, is 256 cm⁻¹. That leaves out those under 80 cm⁻¹, which together add only 0.04.", "The lowest optical vibration's kinetic energy is 71% Bi, 16% Sb and 13% Al, and the highest one's 100% Al.", "Spin–orbit coupling may invert the bands, and these values, which leave it out, could then be far off."]}, "run_times": {"this_property": ["r²SCAN+rVV10 finite-difference Γ-point phonons with their ground state (8 atoms, 5×5×5 k-mesh): 52 s on 16 vCPUs (AMD EPYC).", "r²SCAN DFPT permittivity and Born charges with their ground state (8 atoms, 5×5×5 k-mesh, 9×9×9 k-mesh for the density and further k-points of its own for the field's response): 66 s on 16 vCPUs (AMD EPYC).", "Together these used 31 vCPU-minutes."]}}